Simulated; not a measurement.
{"formula": "Sb5O7I", "space_group": "P2_1/c", "property": "relaxed structure and ground state", "method": {"name": "RPBE", "program": "dft", "in_general": "The crystal is relaxed with density functional theory in a plane-wave PAW code, using RPBE, a GGA functional, with spin. DFT starts from a learned potential's guess (PET-MAD or PET-OMat) where that lies near the starting structure, and from the starting structure too where the guess goes far. A few collinear magnetic orders are tried wherever a moment survives, and the relaxation keeps the starting symmetry unless such an order lowers it. All this is at 0 K, for perfectly ordered crystals, without zero-point energy, spin–orbit coupling, a Hubbard U or long-range dispersion forces.", "caveats": ["Spin–orbit coupling, which is left out, may narrow this gap. In our tests on 207 iodides, pooled over methods from PBE and r²SCAN to hybrids and G₀W₀, it took 0.2 eV off the gap in the median, and up to 0.5."]}, "caution": "Some of these results are doubtful; see the notes after them.", "values": {"volume_Å3_per_atom": 26.16, "density_g_per_cm3": 4.14, "formation_energy_eV_per_atom": -1.103, "band_gap_eV": 2.53, "least_direct_gap_eV": 2.55, "magnetic_order": "none"}, "structure": {"cell": {"a": 7.373, "b": 15.167, "c": 14.425, "beta": 122.5}, "sites": [["Sb", "4e", 0.0653, 0.2308, 0.0825], ["Sb", "4e", 0.3521, 0.2555, 0.4361], ["Sb", "4e", 0.3052, 0.5889, 0.066], ["Sb", "4e", 0.337, 0.5782, 0.5971], ["Sb", "4e", 0.3509, 0.7296, 0.2596], ["O", "4e", 0.0317, 0.6235, 0.5101], ["O", "4e", 0.096, 0.6878, 0.0476], ["O", "4e", 0.347, 0.2657, 0.5797], ["O", "4e", 0.4234, 0.6516, 0.5102], ["O", "4e", 0.4468, 0.6618, 0.7225], ["O", "4e", 0.4397, 0.6577, -0.0024], ["O", "4e", 0.4949, 0.1479, 0.283], ["I", "4e", 0.0667, 0.0231, 0.7016]], "relaxed_in": "RPBE", "starting_structure": "a measured one from the Crystallography Open Database", "before_relaxation": {"space_group": "P2_1/c", "cell": {"a": 6.772, "b": 12.726, "c": 13.392, "beta": 120.1}, "sites": [["Sb", "4e", 0.0404, 0.2379, 0.0939], ["Sb", "4e", 0.3243, 0.2419, 0.4316], ["Sb", "4e", 0.3278, 0.5523, 0.0819], ["Sb", "4e", 0.3326, 0.5504, 0.5758], ["Sb", "4e", 0.3494, 0.7447, 0.2619], ["O", "4e", 0.0258, 0.6164, 0.5074], ["O", "4e", 0.0916, 0.6661, 0.0389], ["O", "4e", 0.3351, 0.2486, 0.5853], ["O", "4e", 0.4076, 0.6659, 0.4989], ["O", "4e", 0.4617, 0.6346, 0.7175], ["O", "4e", 0.4736, 0.62, 0.0048], ["O", "4e", 0.4847, 0.141, 0.2787], ["I", "4e", 0.0305, 0.0048, 0.746]]}}, "measured": ["The calculation began from the structure of COD 2106366 (Krämer, Acta Crystallographica B 31, 234, 1975)."], "notes_on_the_results": {"notes": ["Relaxed Sb₅O₇I: space group P2_1/c, 52 atoms in the primitive cell, 26.16 Å³ per atom, 4.14 g/cm³", "Neighbours: Sb1 has 3 O (1 at 1.98, 1 at 2.01 and 1 at 2.10 Å), 4 Sb at 3.55 to 3.71 Å and 1 I at 4.11 Å [5 more O at 3.18 to 4.11 Å]. Sb2 has 3 O (1 at 1.97, 1 at 1.99 and 1 at 2.10 Å) [SbO₃ trigonal pyramid]. Sb3 has 3 O (1 at 2.02, 1 at 2.06 and 1 at 2.07 Å), 3 Sb (1 at 3.38, 1 at 3.59 and 1 at 3.64 Å) and 2 I at 3.47 and 3.67 Å. Sb4 has 3 O (1 at 1.99 and 2 at 2.02 Å), 3 Sb (1 at 3.55, 1 at 3.61 and 1 at 3.71 Å) and 1 I at 3.84 Å [SbO₃I, all to one side, with angles of 73 to 170°; 2 more O at 3.82 to 3.86 Å]. Sb5 has 4 O (3 at 1.98 to 2.19 and 1 at 2.67 Å) [SbO₃ trigonal pyramid]. O1, O4, O5 and O6 have 2 Sb at 1.97 to 2.02 Å (125 to 138° apart). O2 has 3 Sb (1 at 2.01, 1 at 2.06 and 1 at 2.67 Å, the nearest two 126° apart). O3 has 3 Sb (2 at 2.10 and 1 at 2.19 Å). O7 has 2 Sb at 1.99 and 2.07 Å (113° apart). I has 4 Sb at 3.47 to 4.11 Å.", "The strongest bonds, judged by their lengths, began as layers and now form a three-dimensional network. A bond that joins them, Sb–I, has shortened from 3.85 to 3.47 Å.", "DFT ends in this structure from a learned potential's guess, which lay near the starting structure.", "Formation energy: −1.103 eV per atom, from rhombohedral Sb (space group R-3m), O₂ molecules and solid I₂ (space group Cmce).", "Magnetism: no moments survive from a start with parallel spins.", "Band gap (RPBE): 2.53 eV, indirect, from the zone-boundary point k = (0.5, 0, −0.5) to a point near k = (0.41, 0, −0.9). At their nearest, the two edges' k-points lie 0.26 Å⁻¹ apart. The least direct gap is 2.55 eV, at a point near k = (0.5, 0.36, −1). Spin–orbit coupling, which is left out, may narrow this gap. In our tests on 207 iodides, pooled over methods from PBE and r²SCAN to hybrids and G₀W₀, it took 0.2 eV off the gap in the median, and up to 0.5. Here k is in the reciprocal axes of the conventional cell."], "on_the_method": {"caveats": ["Its layers, chains or molecules are all but unbound in this functional, so its volume probably depends on where the relaxation stopped."]}}, "run_times": {"this_calculation": ["The learned potential PET-MAD, first guess at the structure, which DFT may not use (52 atoms): 21 s on 4 vCPUs (AMD EPYC).", "RPBE single point (52 atoms, 12 k-points, spin-polarised): 22 s on 16 vCPUs (AMD EPYC).", "RPBE relaxation, 3 runs (52 atoms): from 16 s (12 k-points, 2 steps) to 84 s (12 k-points, 16 steps) on 16 vCPUs, summing to 2.2 min.", "RPBE single point with band energies, 3 runs (52 atoms, 12 k-points): from 36 s (bands at 26 k-points) to 62 s (bands at 70 k-points) on 16 vCPUs (AMD EPYC), summing to 2.4 min.", "Together these used 80 vCPU-minutes."]}}